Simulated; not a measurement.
{"formula": "Hf3Pd4Zn4", "space_group": "Immm", "property": "electric field gradients and quadrupole couplings", "method": {"name": "r²SCAN", "program": "our DFT code", "known_error": "In our tests on 74 crystals, 83 quadrupole couplings of various elements lay typically 10% from the measured ones, and within 25% four times in five, though small ones can be far off."}, "notes": ["The gradients are for atoms at rest. Vzz is the tensor's principal value of largest size. A coupling is the size of eQVzz/h, for the isotope's tabulated quadrupole moment Q (Stone, IAEA, INDC(NDS)-0833, 2021). A site's number counts its element's sites in the structure's order.", "Spin–orbit coupling is left out, which can move the gradients at and beside Hf. In our tests it moved some heavy elements' by next to nothing, and Bi's in Bi₂Se₃ by over half."], "caution": "Some of these results are doubtful; see the notes after them.", "values": {"sites": {"Hf1": {"Vzz_1e21_V_per_m2": -12.7, "asymmetry": 0.36, "isotope": "177Hf", "quadrupole_coupling_size_MHz": 1031, "highest_NQR_line_MHz": 218}, "Hf2": {"Vzz_1e21_V_per_m2": -2.7, "asymmetry": 0.45, "isotope": "177Hf", "quadrupole_coupling_size_MHz": 220, "highest_NQR_line_MHz": 46.1}, "Pd1": {"Vzz_1e21_V_per_m2": 6.29, "asymmetry": 0.27, "isotope": "105Pd", "quadrupole_coupling_size_MHz": 100, "highest_NQR_line_MHz": 29.7}, "Pd2": {"Vzz_1e21_V_per_m2": -4.72, "asymmetry": 0.85, "isotope": "105Pd", "quadrupole_coupling_size_MHz": 75.3, "highest_NQR_line_MHz": 20.4}, "Zn1": {"Vzz_1e21_V_per_m2": 5.17, "asymmetry": 0.62, "Vzz_axis": "along a (towards a neighbouring Zn)", "isotope": "67Zn", "quadrupole_coupling_size_MHz": 15.2, "highest_NQR_line_MHz": 4.29}, "Zn2": {"Vzz_1e21_V_per_m2": 10.4, "asymmetry": 0.12, "Vzz_axis": "along a", "isotope": "67Zn", "quadrupole_coupling_size_MHz": 30.7, "highest_NQR_line_MHz": 9.19}}}, "structure": {"cell": {"a": 2.892, "b": 4.363, "c": 28.153}, "sites": [["Hf", "2a", 0, 0, 0], ["Hf", "4j", 0.5, 0, 0.36], ["Pd", "4i", 0, 0, 0.4515], ["Pd", "4j", 0.5, 0, 0.1839], ["Zn", "4i", 0, 0, 0.2636], ["Zn", "4j", 0.5, 0, 0.0929]], "relaxed_in": "r²SCAN", "starting_structure": "a calculated one from the Alexandria database"}, "ground_state": {"method": "r²SCAN", "program": "our DFT code", "energy_above_hull_meV_per_atom": 94, "magnetic_order": "none"}, "notes_on_the_results": {"notes": ["The gradient at Pd1 and Pd2 is what is left of large parts that cancel. In our repeats of gradients over 0.3 × 10²¹ V/m² that passed our other checks, our DFT code's and VASP's sizes differed by over a quarter at 3 of 36 sites of Pd and 12 of 55 of Pt.", "At Hf1, Hf2, Pd1 and Pd2, a coarser mesh of k-points may change the gradient by up to a quarter, or by 0.04 × 10²¹ V/m² where it is small.", "Where the asymmetry is near 1, Vzz's sign and axis say little."]}, "run_times": {"this_property": ["Our DFT code, r²SCAN single point with electric field gradients (11 atoms, 1,152 k-points): 30 s on 16 vCPUs (Intel Xeon).", "Our DFT code, r²SCAN single point with electric field gradients (11 atoms, 480 k-points): 76 s on 4 vCPUs (Intel Xeon).", "Together these used 13 vCPU-minutes."]}}